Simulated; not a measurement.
{"conductor": "Mo (bcc)", "boundary": "Σ13 (510)[001] symmetric tilt boundary", "disorientation_deg": 22.6, "series": ["The resistance of grain boundaries in Mo (bcc): symmetric tilt about [001]", "The resistance of the Σ13 (510)[001] symmetric tilt boundary in cubic conductors"], "method": "Landauer transmission at zero bias between two semi-infinite perfect crystals, from plane-wave PAW DFT in our DFT code, in r²SCAN, PBEsol and LAK (the meta-GGA of Lebeda, Aschebrock and Kümmel), all on one structure. The junction's potential comes from a slab of 80 atoms, with about 15 Å or more of each crystal, k-points that span 38 Å or more, a Gaussian smearing of 0.1 eV and no search for lower electronic states. The program then solved that slab again with Fermi–Dirac occupations at 300 K, on k-points that it chose for an error of 1% in the resistance (133 inequivalent ones in r²SCAN, where the table of runs counts the first run's). Each crystal's potential comes from a bulk run of its own. The plane waves fade out smoothly around 450 eV in r²SCAN, 300 eV in PBEsol and 570 eV in LAK. The conductance per area, G, is averaged over the electrons' energies at 300 K, with the atoms at rest, and is summed over 665 inequivalent k-points in r²SCAN, which the program refined. With G₁ and G₂ the perfect crystals' ballistic conductances, the specific resistance is 1/G − (1/G₁ + 1/G₂)/2, a formula that takes the arriving electrons' directions to be randomised. 1 fΩ m² is 10⁻¹⁵ Ω m².", "structure_found_by": "The clean boundary is flat, ordered and at 0 K. 3,068 trials on interatomic potentials, ranked by the learned potential PET-MAD, proposed its forms. r²SCAN relaxed the best in a periodic bicrystal, whose boundaries are about 13 Å apart, and this is the lowest that ended soundly, or the simplest that ties with it. It was then set between two perfect crystals at r²SCAN's lattice, which were held at the offset of that bicrystal's grains, and r²SCAN relaxed the 20 Å between them again, in a slab with about 7 Å or more of each.", "tests": "On 15 ordered grain boundaries in 11 conductors, 25 Å of each crystal in the slab changed the resistance by at most 0.5%. Relaxing a region about 10 Å thicker around each of those boundaries changed its resistance by at most 2%. As a second code, SIESTA with TBtrans repeated 200 of our smaller ordered boundaries in PBEsol, on the same structures and by the same formula. Of those, 95 had a guest, and 183 were drawn at random. It gave no result on 2 more. Our DFT code's whole resistance differed from SIESTA's by a median 1.3%, and by at most 20%.", "lab_check": "This method missed its lab check. As a share of what measured polycrystals show for each boundary crossed, which is itself uncertain by up to twofold, the median resistance of clean coincidence boundaries was about 90% in Al, 20% in Cu and 20% in Ni. Against less certain measurements it was about 50% in Au and 80% in Mo. Aluminium's coherent twin resisted 9 times as much as in its one measurement, in each of two programs. Earlier studies by this method missed too, as real boundaries in bulk metals resisted more than the calculated ones.", "results": {"r²SCAN": {"specific_resistance_fOhm_m2": 0.587, "conductance_per_fOhm_m2": 0.7161, "perfect_crystal's_ballistic_conductance_per_fOhm_m2": 1.24, "percent_of_channels_reflected": 42.0, "program's_estimate_of_the_k_sum's_error_in_the_conductance_percent": 0.9}, "PBEsol": {"specific_resistance_fOhm_m2": 0.56, "conductance_per_fOhm_m2": 0.7425, "perfect_crystal's_ballistic_conductance_per_fOhm_m2": 1.27, "percent_of_channels_reflected": 41.6, "program's_estimate_of_the_k_sum's_error_in_the_conductance_percent": 0.8}, "LAK": {"specific_resistance_fOhm_m2": 0.621, "conductance_per_fOhm_m2": 0.6859, "perfect_crystal's_ballistic_conductance_per_fOhm_m2": 1.19, "percent_of_channels_reflected": 42.6, "program's_estimate_of_the_k_sum's_error_in_the_conductance_percent": 0.9}}, "range_across_methods_as_percent_of_their_mean": 10.3, "resistivity_that_one_such_boundary_across_a_line_every_10_nm_would_add_uOhm_cm": {"r²SCAN": 5.87, "PBEsol": 5.6, "LAK": 6.21}, "copper_calculated_likewise": {"boundary": "Σ5 (210)[001] symmetric tilt boundary", "specific_resistance_fOhm_m2": {"r²SCAN": 0.142, "PBEsol": 0.14, "LAK": 0.146}, "this_boundary's_over_that": {"r²SCAN": 4.1, "PBEsol": 4.0, "LAK": 4.3}}, "the_boundary": {"about": "In r²SCAN, for the clean boundary in the periodic bicrystal. A bond joins atoms within 3.8 Å. An atom is disturbed if its neighbours lie, as a root mean square, over a tenth of the shortest bond from their places in either grain.", "lattice_constants_A": [3.151, 3.151, 3.151], "energy_J_m2": 1.951, "excess_volume_A3_per_A2": 0.21, "repeat's_area_A2": 25.3, "the_boundary's_plane_is": "a mirror", "disturbed_atoms_per_nm2": 23.7, "net_bonds_missing_per_nm2": 11.9, "shortest_distances_A": {"bicrystal": {"Mo–Mo": 2.54}, "bulk": {"Mo–Mo": 2.73}}}, "its_electrons": {"method": "r²SCAN", "percent_reflected_at_0.15_eV_below_the_Fermi_level_at_it_and_0.15_eV_above": [42, 42, 40], "least_and_most_Bader_charge_e": {"between_the_crystals": {"Mo": [-0.05, 0.09]}, "in_the_lower_crystal": {"Mo": 0.0}}}, "structure": {"repeat_in_the_plane_A": [[3.1508, 0.0, 0.0], [-1.5754, 8.0329, 0.0]], "lower_crystal": {"fills_the_heights_below_A": 3.197, "vectors_A": [[3.1508, 0.0, 0.0], [1.5754, 8.0329, 0.0], [0.0, -3.0896, 0.6179]], "atoms_A": [["Mo", 1.575, 0.0, 6.596]]}, "atoms_between_A": [["Mo", 0.0, 7.413, 3.51], ["Mo", 0.0, 4.322, 4.118], ["Mo", 0.0, 1.232, 4.747], ["Mo", 1.575, 6.178, 5.36], ["Mo", 1.575, 3.084, 5.97], ["Mo", 1.575, 0.005, 6.606], ["Mo", 0.0, 4.942, 7.195], ["Mo", 0.0, 1.854, 7.861], ["Mo", 1.575, 6.81, 8.458], ["Mo", 1.575, 3.686, 9.015], ["Mo", 1.575, 0.624, 9.74], ["Mo", 0.0, 5.573, 10.214], ["Mo", 0.0, 2.405, 10.995], ["Mo", 1.575, 7.455, 11.585], ["Mo", 1.575, 4.255, 11.922], ["Mo", 1.575, 1.213, 13.192], ["Mo", 0.0, 6.095, 13.192], ["Mo", 1.575, 4.255, 14.461], ["Mo", 1.575, 7.455, 14.798], ["Mo", 0.0, 2.405, 15.388], ["Mo", 0.0, 5.573, 16.169], ["Mo", 1.575, 0.624, 16.643], ["Mo", 1.575, 3.686, 17.368], ["Mo", 1.575, 6.81, 17.925], ["Mo", 0.0, 1.854, 18.522], ["Mo", 0.0, 4.942, 19.188], ["Mo", 1.575, 0.005, 19.777], ["Mo", 1.575, 3.084, 20.414], ["Mo", 1.575, 6.178, 21.024], ["Mo", 0.0, 1.232, 21.636], ["Mo", 0.0, 4.322, 22.265], ["Mo", 0.0, 7.413, 22.873]], "upper_crystal": {"fills_the_heights_above_A": 23.186, "vectors_A": [[-3.1508, 0.0, 0.0], [-1.5754, -8.0329, 0.0], [0.0, 3.0896, 0.6179]], "atoms_A": [["Mo", 1.575, 0.0, 19.787]]}}, "run_times": ["r²SCAN relaxation between two leads, in our DFT code (54 atoms): 13 s on one H200.", "r²SCAN transmission in our DFT code (80 atoms): 151 s on one H200.", "PBEsol transmission in our DFT code (80 atoms): 92 s on one H200.", "LAK transmission in our DFT code (80 atoms): 183 s on one H200."]}